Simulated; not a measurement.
{"formula": "CuScSb2S5", "space_group": "Cmc2_1", "property": "point defect", "of": {"defect": "Sc on Sb's site", "site": ["Sb", "4a", 0, 0.3491, 0.7845]}, "method": {"name": "r²SCAN+rVV10 supercell at one k-point, searched from several starting structures in PBEsol, corrected for its size, and set against HSE06's band edges", "program": "VASP 6.6.1, with our DFT code for the band edges and the permittivity, and pydefect 0.10.1 for the correction"}, "notes": ["Charges from +2 to −2 were calculated, in a supercell of 54 atoms whose images lie 10.6 Å apart. There, at one mean-value k-point, away from Γ, VASP relaxed 19 defect structures with PBEsol, and then, with r²SCAN+rVV10, the best at each charge that the defect held. A relaxation stops, often at its first step in the second functional, once it is predicted to gain under 4 meV more in the first or 8 meV in the second, and that gain is counted. One that runs out of steps may have up to 50 meV left. The size correction (after Kumagai and Oba) uses a static permittivity of 13 to 40 by axis. Of two sites it is on the one that is lowest at a charge of 0, by 0.34 eV in PBEsol. Its other charges were started only there, and on another site its levels may differ.", "The remaining notes are on the crystal's structure and ground state.", "r²SCAN+rVV10 puts Cu's and Ag's filled d levels too high, so such a compound's gap is typically 0.6 to 1.1 eV too narrow, and can close."], "caution": "Some of these results are doubtful; see the notes after them.", "values": {"host_band_gap_eV": 1.58, "stable_charges": [0, -2], "transition_levels": [{"charges": "0/-2", "above_valence_band_eV": 1.56, "below_conduction_band_eV": 0.02}], "formation_energy_with_fermi_level_at_valence_band_top_eV": {"+2": 1.33, "0": 0.66, "-1": 2.32, "-2": 3.77}, "formation_energy_with_fermi_level_in_mid_gap_eV": 0.66, "growth_for_these_energies": {"favours_the_defect": "most", "chemical_potentials_from_elements_at_0_K_eV": {"Sc": -4.74, "Sb": 0.0}, "in_equilibrium_with": ["the phases into which the crystal would decompose, in its place", "solid Sb₂S₃ from the Materials Project", "solid Sc₂S₃ from the Materials Project"]}}, "structure": {"cell": {"a": 3.777, "b": 17.925, "c": 11.718}, "sites": [["Cu", "4a", 0, 0.0737, 0], ["Sc", "4a", 0, 0.2997, 0.4495], ["Sb", "4a", 0, 0.3491, 0.7845], ["Sb", "4a", 0, 0.4123, 0.1866], ["S", "4a", 0, 0.0058, 0.163], ["S", "4a", 0, 0.1524, 0.4346], ["S", "4a", 0, 0.189, 0.0922], ["S", "4a", 0, 0.2115, 0.795], ["S", "4a", 0, 0.4412, 0.395]], "relaxed_in": "r²SCAN+rVV10", "starting_structure": "a calculated one from the Alexandria database"}, "ground_state": {"method": "r²SCAN+rVV10", "program": "our DFT code", "energy_above_hull_meV_per_atom": 16, "magnetic_order": "none"}, "notes_on_the_results": {"notes": ["Aligned by the mean electrostatic potential, HSE06's valence-band top lies 0.50 eV below r²SCAN+rVV10's, and its conduction-band bottom 0.12 eV above r²SCAN+rVV10's, whose gap is 0.97 eV with the supercell's settings. These values leave out spin–orbit coupling, which narrows the ground state's gap by 0.02 eV. Unless it is said below, a deep level stays put while those edges move, so its depth changes by that edge's shift.", "The level (0/−2) takes more than one electron at once (negative U), and there the charge −1 lies 0.11 eV higher. No positive state was found to be stable in the gap (though the crossing (+2/0) lies only 0.34 eV inside the valence band).", "At a charge of 0, it has 5 S at 2.43 to 2.67 Å, where Sb had 3 S at 2.47 to 2.58 Å, and lies 0.4 Å off the site. At a charge of −2, it has 6 S at 2.46 to 2.84 Å, where Sb had 4 S at 2.47 to 3.02 Å, and lies 0.3 Å off the site, and one S atom has moved 1.0 Å towards the defect's site.", "At a charge of +2 it or the atoms near it can rearrange, but the best such structure that was found misses being stable by 0.67 eV where it comes nearest: it has 6 S at 2.52 to 2.79 Å, where Sb had 3 S at 2.47 to 2.58 Å, and lies 0.8 Å off the site, and 2 S atoms have moved 0.6 to 0.8 Å towards the defect's site, and two S have formed a bond of 2.12 Å.", "These energies put the crystal 16 meV per atom above its competing phases of other formulas, which is within the functional's error, so it is taken as level with them, which narrows the chemical potentials' range or fixes them.", "Where Sc has a partly filled d or f shell, its levels are less sure, since r²SCAN misplaces such a shell. That near the conduction-band bottom, and at so high a charge, (0/−2) may not lie in the gap at all, given the error of the correction for the cell's size.", "The level (0/−2) lies inside r²SCAN's own conduction band, and would leave the gap if it moved with that edge to HSE06's. An electron that might trap itself beside it wasn't sought. Only the nearest neighbours are listed, so longer bonds may be left out."], "on_the_method": {"known_error": "This sort of defect wasn't checked systematically, but donors' levels deeper than 0.1 eV were 0.4 eV from measured ones on average, and anion vacancies' 0.6 eV; formation energies were 0.5 eV off for Schottky and Frenkel pairs, nearly all in halides, and a like calculation of neutral oxygen vacancies was 0.8 eV off."}}, "run_times": {"this_property": ["Our DFT code, r²SCAN single point, 2 runs (18 atoms): 16 s (24 k-points) and 47 s (120 k-points) on 4 vCPUs (AMD EPYC).", "Our DFT code, r²SCAN single point with band energies, 2 runs (18 atoms, 81 k-points): 16 s (bands at 16 k-points) and 26 s (bands at 86 k-points) on 16 vCPUs (AMD EPYC).", "Our DFT code, HSE06 single point with band energies (18 atoms, 60 k-points, bands at 2 k-points): 2.4 min on 32 vCPUs (Intel Xeon).", "Our DFT code, r²SCAN single point with band energies (18 atoms, 81 k-points, bands at 4 k-points): 25 s on 4 vCPUs (Intel Xeon).", "Our DFT code, r²SCAN DFPT Γ-point phonons, permittivity and Born charges with their ground state (18 atoms, 81 k-points, further k-points of its own for the field's response): 2.3 min on 16 vCPUs (Intel Xeon).", "pydefect, finite-size charge corrections, 18 runs: 2 s each on 4 vCPUs (AMD EPYC), summing to 36 s.", "Its runs, timed or not, include those on the perfect crystal, and any on an element, but not those behind its hull of competing phases."]}}